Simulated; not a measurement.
{"formula": "PtIn6Ga2O8", "space_group": "Fm-3m", "property": "phonon spectrum", "method": {"name": "harmonic phonons by finite displacements in r²SCAN", "program": "The DFT code for the forces and phonopy 4.13 for the interpolation, with our own scripts for the force constants and sums", "known_error": "In our tests of r²SCAN on insulators without moments, the highest optical frequency at Γ, without any longitudinal shift, was typically 1.3% from the measured one (91 crystals) and the entropy at 298 K 1.2% (62), with nine in ten within about 6 and 4%, but one soft polar mode was 30% too low."}, "notes": ["The force constants are from frozen waves at 3 distinct wavevectors, on a superlattice that is at least 14 Å across.", "The LO–TO splitting is from Born charges and ε∞ found by perturbation theory with r²SCAN.", "The sums over the modes are given whether or not the crystal survives to each temperature, and leave out anharmonicity and thermal expansion.", "An instability between the calculated wavevectors could be missed, as could a weak one to a uniform strain.", "The Debye temperature is that of a Debye spectrum with the same mean frequency, and can lie far from the usual one, which rests on the sound waves.", "The dispersion's lines are in the reciprocal axes of the conventional cell, and run from Γ up to the wave that doubles the primitive cell. A point with * is interpolated, which is least sure for the lowest branches, and can make a real mode imaginary. At ζ = 0 the longitudinal modes have their shift for that direction.", "The values leave out spin–orbit coupling.", "The remaining notes are on the crystal's structure and ground state.", "The gap of an oxide of Zn, Cd, In or tetravalent Sn in r²SCAN is often half the real one.", "With spin–orbit coupling a gap in r²SCAN is usually too narrow, so it needn't be nearer the real one than the gap without."], "values": {"has_imaginary_modes": false, "highest_frequency_cm-1": 626, "optical_frequencies_at_gamma_cm-1": [69, 69, 69, 103, 103, 103, 115, 115, 115, 122, 122, 122, 181, 181, 211, 211, 211, 227, 227, 227, 246, 246, 246, 254, 289, 289, 289, 337, 337, 357, 357, 357, 384, 384, 384, 403, 403, 403, 448, 448, 491, 491, 491, 549, 549, 549, 563, 626], "frequencies_at_zone_boundary_cm-1": {"L": [67, 67, 74, 85, 85, 98, 98, 99, 113, 113, 113, 113, 123, 139, 150, 180, 186, 186, 196, 211, 211, 222, 222, 230, 235, 235, 261, 290, 318, 318, 333, 333, 357, 357, 362, 362, 382, 388, 422, 422, 422, 422, 462, 498, 498, 498, 549, 549, 566, 600, 614], "X": [69, 69, 76, 80, 80, 97, 103, 103, 106, 116, 116, 133, 133, 150, 152, 170, 180, 194, 196, 196, 200, 207, 207, 237, 247, 247, 251, 287, 324, 324, 334, 334, 345, 345, 350, 350, 387, 397, 414, 415, 415, 415, 450, 503, 503, 503, 543, 543, 588, 604, 619]}, "dispersion_cm-1": {"(ζ, 0, 0)": {"ζ = 0": [0, 0, 0, 69, 69, 69, 103, 103, 103, 115, 115, 115, 122, 122, 123, 181, 181, 211, 211, 223, 227, 227, 227, 246, 246, 247, 254, 289, 289, 289, 337, 337, 357, 357, 384, 384, 384, 403, 403, 403, 448, 448, 482, 491, 491, 491, 549, 549, 563, 568, 626], "ζ = 1/2*": [40, 40, 71, 80, 80, 92, 105, 106, 106, 112, 112, 112, 127, 127, 133, 180, 190, 202, 203, 203, 218, 218, 224, 228, 247, 247, 258, 288, 304, 304, 337, 338, 354, 354, 365, 365, 396, 400, 411, 411, 419, 436, 468, 492, 498, 498, 546, 546, 577, 586, 623], "ζ = 1": [69, 69, 76, 80, 80, 97, 103, 103, 106, 116, 116, 133, 133, 150, 152, 170, 180, 194, 196, 196, 200, 207, 207, 237, 247, 247, 251, 287, 324, 324, 334, 334, 345, 345, 350, 350, 387, 397, 414, 415, 415, 415, 450, 503, 503, 503, 543, 543, 588, 604, 619]}, "(ζ, ζ, 0)": {"ζ = 0": [0, 0, 0, 69, 69, 69, 103, 103, 103, 115, 115, 115, 122, 122, 123, 181, 181, 211, 211, 223, 227, 227, 227, 246, 246, 247, 254, 289, 289, 289, 337, 337, 357, 357, 384, 384, 384, 403, 403, 403, 448, 448, 482, 491, 491, 491, 549, 549, 563, 568, 626], "ζ = 1/2*": [59, 70, 77, 80, 85, 94, 106, 106, 107, 113, 115, 116, 118, 129, 152, 185, 186, 189, 196, 207, 211, 212, 222, 231, 235, 246, 258, 291, 311, 314, 335, 336, 347, 356, 358, 362, 388, 405, 411, 416, 424, 431, 463, 484, 496, 514, 532, 550, 585, 590, 617], "ζ = 1": [69, 69, 76, 80, 80, 97, 103, 103, 106, 116, 116, 133, 133, 150, 152, 170, 180, 194, 196, 196, 200, 207, 207, 237, 247, 247, 251, 287, 324, 324, 334, 334, 345, 345, 350, 350, 387, 397, 414, 415, 415, 415, 450, 503, 503, 503, 543, 543, 588, 604, 619]}, "(ζ, ζ, ζ)": {"ζ = 0": [0, 0, 0, 69, 69, 69, 103, 103, 103, 115, 115, 115, 122, 122, 123, 181, 181, 211, 211, 223, 227, 227, 227, 246, 246, 247, 254, 289, 289, 289, 337, 337, 357, 357, 384, 384, 384, 403, 403, 403, 448, 448, 482, 491, 491, 491, 549, 549, 563, 568, 626], "ζ = 1/4*": [43, 43, 72, 74, 76, 76, 101, 108, 108, 111, 111, 116, 116, 127, 137, 184, 184, 206, 212, 212, 213, 221, 221, 236, 242, 242, 260, 290, 301, 301, 338, 338, 357, 357, 373, 373, 383, 396, 410, 410, 438, 438, 473, 492, 494, 494, 549, 549, 566, 582, 623], "ζ = 1/2": [67, 67, 74, 85, 85, 98, 98, 99, 113, 113, 113, 113, 123, 139, 150, 180, 186, 186, 196, 211, 211, 222, 222, 230, 235, 235, 261, 290, 318, 318, 333, 333, 357, 357, 362, 362, 382, 388, 422, 422, 422, 422, 462, 498, 498, 498, 549, 549, 566, 600, 614]}}, "density_of_states": {"bin_width_cm-1": 40, "percent_of_modes": [0, 6, 17, 6, 7, 11, 5, 5, 11, 5, 9, 2, 6, 4, 4, 2]}, "mean_frequency_cm-1": 283, "mean_frequency_by_element_cm-1": {"Pt": 160, "In": 150, "Ga": 233, "O": 410}, "debye_temperature_of_the_mean_frequency_K": 542, "widest_gap_cm-1": 26, "branch_groups": [{"branches": 27, "range_cm-1": [0, 261], "kinetic_energy_percent": {"In": 65, "Ga": 18, "Pt": 11}}, {"branches": 21, "range_cm-1": [287, 550], "kinetic_energy_percent": {"O": 92}}, {"branches": 2, "range_cm-1": [563, 604], "kinetic_energy_percent": {"O": 96}}, {"branches": 1, "range_cm-1": [613, 626], "kinetic_energy_percent": {"O": 95}}], "zero_point_energy_meV_per_atom": 52.6, "vibrational_free_energy_meV_per_atom": {"50 K": 52, "100 K": 50, "200 K": 38, "298 K": 17, "600 K": -86, "1000 K": -280}, "vibrational_entropy_J_per_K_mol_atoms": {"50 K": 2.0, "100 K": 7.0, "200 K": 16.6, "298 K": 24.3, "600 K": 40.1, "1000 K": 52.4}, "isochoric_heat_capacity_J_per_K_mol_atoms": {"50 K": 4.4, "100 K": 10.2, "200 K": 17.5, "298 K": 20.8, "600 K": 23.8, "1000 K": 24.5}, "isochoric_specific_heat_at_298_K_J_per_g_K": 0.308, "mean_on_site_force_constant_N_per_m": {"Pt": 356, "In": 189, "Ga": 291, "O": 171}, "rms_displacement_along_one_axis_at_298_K_Å": {"Pt": 0.058, "In": 0.075, "Ga": 0.068, "O": 0.078}, "rms_displacement_along_one_axis_at_0_K_Å": {"Pt": 0.026, "In": 0.035, "Ga": 0.037, "O": 0.055}}, "structure": {"cell": {"a": 10.03}, "sites": [["Pt", "4a", 0, 0, 0], ["In", "24e", 0.2537, 0, 0], ["Ga", "8c", 0.25, 0.25, 0.25], ["O", "32f", 0.3587, 0.3587, 0.3587]], "relaxed_in": "r²SCAN", "starting_structure": "a calculated one from the Materials Project"}, "ground_state": {"method": "r²SCAN", "program": "dft", "energy_above_hull_meV_per_atom": 0, "magnetic_order": "none"}, "notes_on_the_results": {"notes": ["The optical frequencies at Γ are without the shift of the longitudinal modes, which takes none above the highest.", "The zone's boundary is listed only where a wave doubles the cell. The softest mode there has 74% of its kinetic energy on In and 15% on Pt, and moves the atoms mostly across the wavevector. In moves furthest."]}, "run_times": {"this_property": ["r²SCAN single point, 18 runs: from 14 s (17 atoms, 6×6×6 k-mesh) to 7.1 min (34 atoms, 108 k-points) on 4 vCPUs, summing to 67 min.", "r²SCAN DFPT permittivity and Born charges with their ground state (17 atoms, 5×5×5 k-mesh, further k-points of its own for the field's response): 3.9 min on 4 vCPUs (Intel Xeon 6975P-C).", "phonopy, phonon spectrum and thermal properties from given force constants (17 atoms): 3 s on 4 vCPUs (AMD EPYC).", "phonopy, phonon density of states from given force constants (17 atoms): 2 s on 4 vCPUs (AMD EPYC).", "phonopy, phonon dispersion from given force constants (17 atoms): 2 s on 4 vCPUs (AMD EPYC).", "Together these used 4.7 vCPU-hours."]}}